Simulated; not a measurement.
{"formula": "La2CuPdO6", "space_group": "R-3", "property": "band gap", "method": {"name": "HSE06, without phonons or spin–orbit coupling", "program": "dft", "known_error": "In our tests on nine magnetic oxides of copper, HSE06's gap was always wider than the measured one, by 1.4 eV on average."}, "notes": ["The least direct gap is taken within one spin.", "HSE06's band edges were sought on its k-mesh, at points where the ground state's bands lie at or near their edges, and where its own levels pointed to a narrower gap. So a place that symmetry doesn't fix is usually taken from those bands, and is only rough.", "Coordinates of k are in the reciprocal axes of the conventional cell.", "The remaining notes are on the crystal's structure and ground state.", "r²SCAN binds monovalent Cu in oxides too weakly against divalent Cu and the metal, by about 0.1 eV for each Cu atom in our test against measurement. So it makes Cu₂O unstable against CuO and Cu, though the real one is stable.", "Without a U, r²SCAN can turn an insulating oxide or halide with moments into a metal.", "r²SCAN can give a metal moments that are too large, or that the real one lacks, and can choose the wrong order."], "caution": "Some of these results are doubtful; see the notes after them.", "structure": {"cell": {"a": 5.647, "c": 13.242}, "sites": [["La", "6c", 0, 0, 0.2494], ["Cu", "3a", 0, 0, 0], ["Pd", "3b", 0, 0, 0.5], ["O", "18f", 0.0019, 0.4266, 0.7497]], "relaxed_in": "r²SCAN", "starting_structure": "a calculated one from the Alexandria database"}, "values": {"band_gap_eV": 0.71, "gap_type": "indirect", "valence_top_at": "zone-boundary point k = (0.5, 0, 0.5)", "conduction_bottom_at": "Γ", "least_direct_gap_eV": 1.19, "least_direct_gap_at": "near k = (0.45, −0.23, 0.03)", "sizes_of_the_largest_moments_within_atomic_spheres_μB": {"Cu": 0.77}}, "ground_state": {"method": "r²SCAN", "program": "dft", "energy_above_hull_meV_per_atom": 7, "band_gap_eV": 0.0, "magnetic_order": "ferromagnetic"}, "notes_on_the_results": {"notes": ["Both edges belong to the minority spin.", "HSE06's state is the lower of two that were found with the d or f orbitals filled differently, by 23 meV per atom.", "The structure was relaxed as a metal's, since r²SCAN leaves it no gap.", "The remaining notes are on the crystal's structure and ground state.", "The crystal lies 7 meV per atom above another structure of this formula, one from Alexandria in space group P2_1/c.", "The Cu ions lie on a symmetry axis and, by a rough count from the net moment, may have their d level partly filled. Uniform strains that split it led to no clearly lower state, but no run started from a Jahn–Teller distortion that alternates from ion to ion. So r²SCAN could have missed a gap that needs such a distortion, or an order of the orbitals or charges."]}, "run_times": {"this_property": ["HSE06 single point with band energies (10 atoms, 5×5×5 k-mesh, bands at 5 k-points, spin-polarised): 4.8 min on 16 vCPUs (Intel Xeon).", "PBEsol+U single point, 4 runs (10 atoms, 3×3×3 k-mesh, spin-polarised): 9 to 82 s each on 4 vCPUs (Intel Xeon), summing to 2.5 min.", "PBEsol+U search for the lowest filling of the orbitals (10 atoms, 3×3×3 k-mesh, spin-polarised, light settings): 2.1 min on 4 vCPUs (Intel Xeon).", "PBEsol+U single point, 3 runs (10 atoms, 3×3×3 k-mesh, spin-polarised): 19 to 22 s each on 4 vCPUs (Intel Xeon), summing to 60 s.", "HSE06 single point with band energies, 4 runs (10 atoms, 5×5×5 k-mesh, spin-polarised): from 1.9 min (bands at 5 k-points) to 4.3 min (bands at 15 k-points) on 16 vCPUs (Intel Xeon), summing to 12 min.", "Together these used 4.9 vCPU-hours."]}}